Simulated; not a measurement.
{"formula": "La", "space_group": "Im-3m", "property": "relaxed structure and formation energy", "method": {"name": "r²SCAN", "program": "dft", "known_error": "On elements in our tests, it missed measured volumes by 1.5% on average. Its competing phases and elements may have used one too. Put on one zero, their energies agreed within 0.13 meV per atom in nine of ten, but about one magnetic run in fifty ended in another state."}, "notes": ["A learned potential took the relaxation's first steps, and DFT finished it. No distortion of lower symmetry was looked for, except any that an order of spins or orbitals brings, so the crystal may be unstable against one.", "The hull is built from a list of measured and predicted phases of these elements, in the same method. Most of those were relaxed by a learned potential and then loosely by DFT, which in a few left the potential's cell as it was.", "The states at the Fermi level are averaged over about 0.1 eV."], "caution": "Some of these results are doubtful; see the notes after them.", "values": {"formation_energy_eV_per_atom": 0.102, "energy_above_hull_meV_per_atom": 102, "cohesive_energy_eV_per_atom": 3.83, "band_gap_eV": 0.0, "states_at_fermi_level_per_eV_per_atom": 1.46, "unenhanced_sommerfeld_coefficient_mJ_per_K2_per_mol_of_atoms": 3.45, "density_g_per_cm3": 6.03, "volume_Å3_per_atom": 38.28, "magnetic_order": "ferromagnetic", "kind_of_order_is_decided_in_this_method": true, "net_moment_μB_per_formula_unit": 0.56, "dimensions_of_bonding": 3, "is_polar": false, "nearest_neighbours_Å": {"La–La": 3.68}, "neighbours": {"La": "14 La (8 at 3.68 and 6 at 4.25 Å)"}}, "measured": ["Measured on La (P63/mmc): Sommerfeld coefficient 10 mJ/(K²·mol of atoms) (low temperature).", "Measured on La (P63/mmc): Sommerfeld coefficient 9.45 mJ/(K² mol of atoms).", "Measured on La (α, A3', P63/mmc): Sommerfeld coefficient 9.8 mJ/(K²·mol of atoms).", "Measured: band gap 0 eV (γ, metallic, no gap).", "Measured on La (P63/mmc): cohesive energy 4.491 eV per atom (0 K).", "Measured on La (P63/mmc): cohesive energy 102 kcal/mol (heat of sublimation).", "Measured on La (P63/mmc): cohesive energy 103 kcal/mol.", "Measured: density 5.97 g/cm³ (bcc).", "Measured on La (Fm-3m): volume 37.03 Å³/atom (diffraction).", "Measured on La (Fm-3m): volume 37.13 Å³/atom (diffraction)."], "structure": {"cell": {"a": 4.246}, "sites": [["La", "2a", 0, 0, 0]], "relaxed_in": "r²SCAN", "before_relaxation": {"source": "a calculated one from the Materials Project", "space_group": "Im-3m", "cell": {"a": 4.248}, "sites": [["La", "2a", 0, 0, 0]]}}, "notes_on_the_results": {"notes": ["In a separate calculation of its elastic constants at 0 K, a strain lowered the structure's energy, so it came out mechanically unstable. These values are for it undistorted.", "The formation energy is relative to double hcp La.", "Another structure of this formula, a measured one (COD 9008525) in space group P6_3/mmc, lies 102 meV per atom below the crystal. That structure has a formation energy of 0.000 eV per atom and 37.2 Å³ per atom, and is listed with 4 atoms in its primitive cell. On its own mesh of k-points, that structure's gap is zero in r²SCAN.", "DFT often gives a metal weak moments that the real one lacks, so this one's may not be real."]}, "run_times": {"relaxation_and_ground_state": ["r²SCAN single point, 7 runs: from 4 s (1 atom, 12×12×12 k-mesh, light settings) to 8 s (2 atoms, 864 k-points, spin-polarised, light settings) on 4 vCPUs (AMD EPYC), summing to 40 s.", "r²SCAN relaxation, 4 runs (1 atom): from 7 s (14×14×14 k-mesh, spin-polarised, 2 steps) to 14 s (18×18×18 k-mesh, spin-polarised, 4 steps) on 4 vCPUs (AMD EPYC), summing to 38 s.", "r²SCAN single point with band energies (1 atom, 18×18×18 k-mesh, bands at 198 k-points, spin-polarised): 8 s on 4 vCPUs (AMD EPYC).", "Together these used 5.7 vCPU-minutes."]}}